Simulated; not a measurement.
{"formula": "Ca2Bi2Se5", "space_group": "P-3m1", "property": "spin–orbit splittings at the band edges", "method": {"name": "r²SCAN with spin–orbit coupling", "program": "dft", "known_error": "In our tests on 11 semiconductors with no atom heavier than tellurium, r²SCAN's split-off energies were typically 5% under the measured ones (in Carrier and Wei, arXiv:cond-mat/0403409), while its gaps are usually too narrow, and its spin splittings have had only one test against measurement (Sakano et al., arXiv:1205.3005)."}, "notes": ["The bands, and so the gap, were made self-consistent with spin–orbit coupling, with no atom moved.", "The crystal has an inversion, which with time reversal keeps every level twofold, so no band's spins are split.", "The remaining notes are on the crystal's structure and ground state.", "The ground state's two gaps alone don't show whether spin–orbit coupling has inverted the bands.", "Without spin–orbit coupling, the gap in r²SCAN+rVV10 of a compound of Pb, Bi or Po can be far wider than the real one, as it is in PbTe and Bi₂Te₃.", "With spin–orbit coupling a gap in r²SCAN+rVV10 is usually too narrow, unless the bands are inverted, so it needn't be nearer the real one than the gap without."], "caution": "Some of these results are doubtful; see the notes after them.", "values": {"r²SCAN_gap_without_the_coupling_eV": 1.23, "r²SCAN_gap_with_the_coupling_eV": 0.53, "valence_top_at": "Γ", "conduction_bottom_at": "Γ", "valence_spin_splitting_meV": 0, "valence_spin_splitting_coefficient_α_eV_Å": 0, "conduction_spin_splitting_meV": 0, "conduction_spin_splitting_coefficient_α_eV_Å": 0}, "structure": {"cell": {"a": 4.163, "c": 16.638}, "sites": [["Ca", "2d", "1/3", "2/3", 0.1027], ["Bi", "2c", 0, 0, 0.3227], ["Se", "1a", 0, 0, 0], ["Se", "2d", "1/3", "2/3", 0.4147], ["Se", "2d", "1/3", "2/3", 0.7955]], "relaxed_in": "r²SCAN+rVV10", "starting_structure": "a calculated one, made by putting other elements into a structure from the Materials Project or the Crystallography Open Database and relaxing it with the learned potential PET-OMat"}, "ground_state": {"method": "r²SCAN+rVV10", "program": "dft", "energy_above_hull_meV_per_atom": 15, "magnetic_order": "none"}, "notes_on_the_results": {"notes": ["In so narrow a gap the coupling may have inverted the bands, which this calculation doesn't check.", "Without the coupling, neither edge is a threefold level that lies clear of the other bands, so no split-off energy is given."]}, "run_times": {"this_property": ["r²SCAN single point, 2 runs (9 atoms): 6 s (36 k-points) and 13 s (225 k-points) on 4 vCPUs (AMD EPYC).", "r²SCAN single point with band energies, 2 runs (9 atoms, 36 k-points): 7 s (bands at 5 k-points) and 18 s (bands at 59 k-points) on 4 vCPUs (AMD EPYC).", "r²SCAN+SOC single point with band energies (9 atoms, 36 k-points, with a search for the band edges over many further k-points): 13 s on 16 vCPUs (AMD EPYC).", "Together these used 6.4 vCPU-minutes."]}}